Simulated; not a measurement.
{"material": "amorphous Si₇₆B₂₄ oxide", "family": "silicate glasses and oxynitrides", "design": {"base": "Si", "second": "B", "second_percent": 24, "third": null, "third_percent": 0, "fourth": null, "fourth_percent": 0, "nitrogen": 0}, "nominal_atomic_percent": {"B": 8.33, "O": 65.28, "Si": 26.39}, "method": "One cell of this glass, which learned potentials quenched from the melt and DFT then relaxed. One cell's values scatter about the glass's. Springs kept the hot anions from pairing. So fast a quench leaves more disorder than a real glass has, and the composition may really crystallise or unmix. VASP then calculated the cells in r²SCAN+rVV10 at one k-point, without spin. A cell counts as relaxed if no force is over 0.15 eV/Å. A learned potential proposes how the ions follow a strain or a field, and directions in which it slides are pinned. That can leave one cell's modulus a fifth too high. The moduli are Voigt's averages, an upper bound. Neighbours are counted within 1.32 times the cation's usual distance to its three nearest anions, and their means are over the cations. The mean bond length averages each kind of bond's median. The formation energy is from the elements' crystals and molecules, whose runs had their own cutoff and k-meshes, with no correction. The electrons' responses are plain r²SCAN's. The spectrum is of independent electrons on a finer mesh, with the empty bands raised by HSE06's shift. Tauc's line is fitted where α is 30,000 to 200,000 per cm, and no gap is given where it ends well below the cells' lowest transitions. The index is at 633 nm, from ε∞ in a finite field, with that spectrum's dispersion.", "check_against_measurements": {"summary": "Against measurements on dense films and bulk glasses of oxides and oxynitrides, this method's mean error, and its root-mean-square error in a change, were: density 1% low and 5% (45 cases); Young's modulus 18% low and 21% (29 cases); index 1% high and 3% (34 cases); dielectric constant κ 3% low and 37% (76 cases); Tauc gap 13% low and 23% (31 cases, and 1 with no value). Over amorphous materials of all sorts, they were 1% high and 2% for 50 bond lengths, and 1% high and 13% for 53 coordination numbers. No formation energy or thermal conductivity was compared.", "properties": {"density": {"bar": "met", "least_change_taken_as_resolved": "12%"}, "Young's modulus": {"bar": "missed, with an error in a change of 21% (23% among films), against a bar of 11% and 64% for predicting no change", "least_change_taken_as_resolved": "26%"}, "refractive index": {"bar": "missed, with an error in a change of 4.1% among films, against a bar of 3.5% and 19% for predicting no change", "least_change_taken_as_resolved": "7%"}, "dielectric constant κ": {"bar": "missed, with an error in a change of 37% (45% among films), against a bar of 15% and 90% for predicting no change", "least_change_taken_as_resolved": "45%"}, "Tauc gap": {"bar": "missed, with an error in a change of 23%, against a bar of 9% and 39% for predicting no change", "least_change_taken_as_resolved": "26%"}, "mean bond length": {"bar": "missed, with an error in a change of 2.7% among films, against a bar of 2% and 22% for predicting no change", "least_change_taken_as_resolved": "4%"}, "mean coordination number": {"bar": "missed, with an error in a change of 13% (15% among films), against a bar of 10% and 69% for predicting no change", "least_change_taken_as_resolved": "17%"}}}, "atoms_in_the_cell": {"B": 8, "O": 64, "Si": 26}, "density_g_per_cm3": 2.231, "youngs_modulus_gpa": 66.378, "mean_coordination": 3.765, "mean_bond_length_angstrom": 1.572, "formation_energy_ev_per_atom": -2.893, "static_dielectric_constant": 3.819, "refractive_index": 1.479, "tauc_gap_ev": 8.305, "bulk_modulus_gpa": 41.215, "shear_modulus_gpa": 26.948, "electronic_dielectric_constant": 2.164, "hse06_gap_between_levels_at_gamma_ev": 7.412, "failures": [], "structure_from_the_learned_potential": {"cubic_cell_side_angstrom": 11.115, "positions_angstrom": {"B": [[1.103, 5.391, 10.741], [5.662, 9.259, 7.792], [2.593, 5.072, 7.478], [2.901, 3.202, 1.974], [5.321, 11.007, 0.858], [7.622, 2.46, 9.377], [3.566, 1.609, 0.241], [3.121, 8.866, 10.392]], "O": [[5.075, 2.474, 8.349], [6.929, 4.565, 4.292], [1.737, 10.79, 5.588], [1.554, 8.553, 4.123], [4.324, 8.526, 10.949], [2.344, 9.713, 11.108], [8.426, 10.055, 9.751], [2.384, 5.88, 10.81], [3.192, 6.274, 7.746], [9.07, 7.612, 10.0], [4.51, 8.585, 7.485], [8.455, 4.929, 6.441], [0.887, 4.027, 10.812], [10.91, 9.427, 10.622], [5.041, 10.598, 2.148], [5.379, 2.633, 3.284], [3.404, 7.816, 2.321], [0.514, 1.099, 3.724], [2.077, 3.443, 3.045], [10.967, 4.424, 2.038], [5.869, 0.472, 4.655], [8.531, 11.008, 5.409], [7.421, 3.708, 1.888], [0.035, 6.225, 10.622], [0.492, 1.957, 1.212], [0.158, 4.272, 4.597], [3.218, 1.096, 4.074], [8.367, 8.376, 5.185], [0.81, 10.569, 1.757], [1.974, 8.402, 6.695], [9.575, 0.522, 1.988], [4.523, 2.415, 5.785], [2.876, 3.917, 8.157], [1.656, 4.964, 6.501], [6.514, 10.71, 0.247], [8.385, 3.063, 8.414], [4.871, 6.235, 0.738], [3.494, 4.267, 1.41], [2.636, 8.388, 9.227], [10.732, 9.346, 5.89], [3.132, 1.952, 1.489], [1.477, 2.316, 5.815], [9.512, 3.063, 0.31], [9.879, 9.625, 3.516], [5.979, 4.323, 6.767], [4.461, 0.609, 0.087], [9.598, 5.357, 8.74], [5.834, 10.058, 8.89], [10.586, 3.547, 7.058], [6.496, 6.683, 5.767], [6.973, 1.825, 6.5], [3.161, 2.261, 10.217], [8.931, 9.133, 1.082], [7.304, 1.151, 9.259], [7.475, 10.286, 2.897], [4.553, 4.445, 10.063], [7.837, 2.09, 4.02], [5.984, 8.239, 1.911], [1.563, 6.089, 3.196], [5.841, 8.889, 4.385], [0.932, 8.042, 1.55], [6.688, 9.118, 6.914], [8.548, 5.404, 0.091], [7.165, 3.173, 10.463]], "Si": [[9.377, 9.627, 5.055], [9.584, 6.107, 10.16], [8.956, 10.17, 2.304], [3.922, 3.245, 9.185], [0.936, 4.608, 3.233], [5.67, 2.737, 6.87], [1.219, 9.257, 5.552], [3.073, 7.898, 7.76], [6.057, 9.526, 2.901], [6.906, 3.255, 3.343], [7.367, 0.993, 5.145], [0.701, 3.728, 6.024], [6.798, 8.252, 5.545], [6.985, 10.786, 9.794], [9.24, 4.211, 7.665], [0.06, 0.778, 2.211], [11.004, 3.371, 0.798], [4.616, 7.737, 1.231], [1.745, 1.081, 4.79], [9.331, 9.064, 10.628], [0.925, 9.407, 0.665], [4.704, 1.609, 4.386], [3.81, 5.196, 0.155], [6.986, 5.149, 5.801], [8.116, 3.878, 0.444], [1.86, 7.638, 2.823]]}}, "structure_relaxed_by_dft": {"cubic_cell_side_angstrom": 11.107, "positions_angstrom": {"B": [[1.106, 5.398, 10.735], [5.66, 9.25, 7.791], [2.589, 5.065, 7.466], [2.908, 3.195, 1.981], [5.313, 10.992, 0.857], [7.608, 2.469, 9.375], [3.554, 1.596, 0.238], [3.13, 8.864, 10.387]], "O": [[5.057, 2.46, 8.341], [6.91, 4.552, 4.304], [1.737, 10.779, 5.581], [1.563, 8.547, 4.118], [4.332, 8.527, 10.952], [2.349, 9.716, 11.096], [8.426, 10.064, 9.737], [2.392, 5.875, 10.823], [3.191, 6.263, 7.74], [9.058, 7.616, 9.985], [4.514, 8.569, 7.481], [8.44, 4.931, 6.447], [0.88, 4.034, 10.786], [10.908, 9.427, 10.611], [5.03, 10.589, 2.151], [5.378, 2.621, 3.269], [3.413, 7.794, 2.321], [0.505, 1.103, 3.722], [2.076, 3.445, 3.047], [10.964, 4.42, 2.02], [5.863, 0.467, 4.652], [8.528, 10.996, 5.41], [7.432, 3.716, 1.896], [0.042, 6.238, 10.619], [0.499, 1.957, 1.204], [0.14, 4.262, 4.587], [3.211, 1.095, 4.061], [8.356, 8.365, 5.168], [0.808, 10.565, 1.754], [1.983, 8.396, 6.693], [9.564, 0.532, 1.982], [4.518, 2.418, 5.768], [2.855, 3.91, 8.155], [1.654, 4.957, 6.484], [6.514, 10.697, 0.254], [8.371, 3.064, 8.408], [4.89, 6.226, 0.73], [3.517, 4.257, 1.422], [2.644, 8.368, 9.227], [10.728, 9.324, 5.886], [3.127, 1.945, 1.487], [1.477, 2.315, 5.805], [9.503, 3.058, 0.294], [9.873, 9.622, 3.511], [5.962, 4.322, 6.78], [4.455, 0.599, 0.08], [9.605, 5.347, 8.743], [5.832, 10.046, 8.891], [10.576, 3.543, 7.054], [6.481, 6.681, 5.774], [6.962, 1.825, 6.498], [3.139, 2.246, 10.206], [8.928, 9.134, 1.076], [7.277, 1.161, 9.264], [7.468, 10.281, 2.899], [4.543, 4.426, 10.054], [7.835, 2.085, 4.018], [5.993, 8.236, 1.914], [1.558, 6.083, 3.192], [5.826, 8.885, 4.388], [0.942, 8.039, 1.545], [6.685, 9.122, 6.905], [8.556, 5.409, 0.1], [7.15, 3.193, 10.457]], "Si": [[9.373, 9.613, 5.052], [9.584, 6.114, 10.153], [8.947, 10.168, 2.301], [3.901, 3.23, 9.175], [0.928, 4.603, 3.228], [5.655, 2.735, 6.866], [1.225, 9.245, 5.549], [3.079, 7.885, 7.757], [6.05, 9.523, 2.906], [6.902, 3.252, 3.342], [7.363, 0.991, 5.145], [0.692, 3.723, 6.014], [6.789, 8.246, 5.541], [6.978, 10.784, 9.789], [9.231, 4.208, 7.664], [0.059, 0.784, 2.206], [10.997, 3.366, 0.78], [4.629, 7.725, 1.233], [1.742, 1.08, 4.782], [9.328, 9.067, 10.612], [0.932, 9.406, 0.664], [4.699, 1.605, 4.373], [3.82, 5.183, 0.164], [6.968, 5.146, 5.81], [8.113, 3.884, 0.446], [1.866, 7.628, 2.821]]}}, "run_times": ["melt and quench on the learned potential PET-MAD-S 1.6, 6 runs (98 atoms): 2,999 to 7,248 s each on 4 vCPUs (AMD EPYC, Intel Xeon).", "r²SCAN+rVV10 relaxation in VASP, 6 runs (98 atoms): 194 to 592 s each on 16 vCPUs (AMD EPYC, Intel Xeon).", "r²SCAN response to a field in VASP, 4 runs (98 atoms): 731 to 890 s each on 16 vCPUs (Intel Xeon).", "r²SCAN response to a field in VASP (again, by damped steps, as the Born charges had missed their sum rule), 2 runs (98 atoms): 1,344 to 1,503 s each on 16 vCPUs (AMD EPYC, Intel Xeon).", "r²SCAN+rVV10 force constants in VASP, 4 runs (98 atoms): 401 to 591 s each on 16 vCPUs (AMD EPYC, Intel Xeon).", "r²SCAN+rVV10 elastic constants in VASP, 6 runs (98 atoms): 582 to 1,104 s each on 16 vCPUs (AMD EPYC, Intel Xeon).", "HSE06 levels in VASP, 4 runs (98 atoms): 85 to 225 s each on 16 vCPUs (AMD EPYC).", "r²SCAN optical spectrum in VASP, 4 runs (98 atoms): 361 to 467 s each on 16 vCPUs (AMD EPYC, Intel Xeon)."]}